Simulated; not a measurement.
{"material": "amorphous SiO₂/largely crystalline HfO₂ with an oxide layer of 75% Ga and 25% C", "family": "dipole layers between amorphous silica and largely crystalline hafnia", "design": {"dopant": "C", "codopant": "Ga", "share": 75}, "added_cations_1e14_per_cm2": {"C": 1.81, "Ga": 5.44}, "method": "Learned potentials made this structure. NEP89 quenched the two films, and PET-MAD relaxed them, and then, with every mass set to 25 u, melted the middle of the stack at 5000 K, held it at 3200 K for 4.5 ps, cooled it to 1400 K in 9 ps and then to 100 K, and relaxed it. r²SCAN at 500 eV (PAW, Γ point, dipole correction) then relaxed it for up to 12 steps, towards 0.12 eV/Å. Atoms tagged 0 stayed where the potentials put them, and those tagged 2 moved as one body. The undoped stacks' and crystalline oxides' values were calculated beforehand in the DFT code, with the same PAW files. A threshold shift is the vacuum step of a blank, which is the same stack with a layer of HfO₂, less this stack's. In trials with C alone, no chain of bonds joined the silica to the hafnia in 12 of 16 cells. The shift of such a cell is that of two separate faces with the oxide between them, and not of a bonded gate stack. About half of the carbon was free CO₂.", "check_against_measurements": "This method missed its check: for six elements, differences between mean shifts were 0.32 V off, where 0.25 was allowed and predicting no change gives 0.44. That supports a large change's direction, and not its size. The other quantities are unchecked. No measured shift was compared for C. No measured shift was compared for Ga.", "limits": "There is no silicon channel, gate metal or fixed charge, and the layer was put at the interface by hand. The potentials have no explicit long-range electrostatics. PET-MAD's energies favour large dipoles more than r²SCAN's do, so it probably exaggerates differences between layers. The slab's free faces can set its gap. The melt's height is fixed by an assumed volume for each oxide, which the added thickness mostly repeats.", "note": "This is one small glass. Its step scatters from glass to glass by 0.6 to 1.2 V, depending on the layer, so only the mean of many is a prediction. A state's shares are as the DFT code divides it among the atoms, and another division would give other shares.", "zero_of_the_shifts": "The blank only adds HfO₂ to HfO₂, which should shift nothing, yet its vacuum step lies 0.26 ± 0.05 V from that of the stack with no layer, for an unknown cause. So the zero of these shifts is unsure by about that much, and those from the blank were mostly more negative than the measured ones.", "threshold_shift_of_all_cells_V": {"mean": 0.051, "standard_error": 0.082, "cells": 126, "mean_from_the_stack_with_no_layer": 0.314}, "r2SCAN": {"vacuum_step_hafnia_less_silica_eV": -2.239, "slab_gap_eV": 3.572, "highest_filled_state_shares": {"Si": 0.0, "O": 0.95, "Hf": 0.02, "Ga": 0.0, "C": 0.03}, "lowest_empty_state_shares": {"Si": 0.0, "O": 0.54, "Hf": 0.19, "Ga": 0.26, "C": 0.01}, "threshold_shift_V": 0.545, "largest_force_left_eV_per_angstrom": 0.466, "dopants": {"C": {"effective_coordination_number": 2.35, "oxygen_bond_angstrom": 1.218, "share_of_its_oxygens_on_Si": 0.0, "share_of_its_oxygens_on_Hf": 0.6}, "Ga": {"effective_coordination_number": 4.61, "oxygen_bond_angstrom": 1.901, "share_of_its_oxygens_on_Si": 0.13, "share_of_its_oxygens_on_Hf": 0.91}}, "Si_O_Si_bridges": 46, "oxygens_on_one_Si": 4, "O_O_bonds": 0}, "structure_from_the_learned_potentials": {"cell_angstrom": [10.5, 10.5, 29.0], "elements": "Si O O O O O Si O O O O O Si Si O Si O O O Si O O O Si O Si Si Si O O Si Si O Si Si Si O O O Si Si O Si O O Si O O O O O Si O Si O O O O Si O Si O Si O O O O O O O O O O O O O O O Hf Hf O O O O O Hf Hf Hf Hf O O O O O O O Hf O Hf Hf O Hf O Hf Hf O O O O O Hf O O O O O O Hf O O O Hf O O Hf Hf O Hf O O Hf O Hf Hf O Hf O O O O O O Hf Hf Ga Ga Ga O O Ga C O Ga O O O O O O O C O Ga O O", "tags": "110111110011111110000100100001110110001000001000001010101010001011100111111222121221212111212211212222212221112112122112121111122212212211122211111111111111111111111", "positions_angstrom": [[10.268, 2.106, 11.662], [1.197, 5.758, 12.712], [5.498, 1.942, 7.754], [5.482, 7.841, 11.921], [8.783, 1.528, 12.033], [3.649, 7.926, 9.939], [2.578, 6.856, 9.373], [2.132, 2.791, 14.428], [8.62, 5.064, 6.655], [3.021, 6.167, 7.961], [3.686, 1.42, 12.553], [7.894, 3.587, 10.761], [4.998, 8.575, 10.561], [7.469, 2.541, 11.948], [4.069, 5.754, 12.585], [7.97, 5.99, 14.554], [6.399, 5.6, 11.136], [2.45, 4.68, 5.752], [6.457, 4.384, 7.983], [3.416, 8.642, 6.216], [3.221, 0.674, 7.394], [8.23, 5.788, 9.201], [1.993, 8.897, 7.012], [6.089, 3.212, 6.932], [6.618, 6.113, 13.648], [8.752, 9.887, 7.277], [2.376, 6.126, 6.446], [6.188, 8.374, 7.766], [5.011, 3.895, 5.929], [3.929, 1.712, 9.892], [2.615, 5.245, 12.001], [4.634, 1.154, 11.265], [9.232, 0.253, 5.977], [7.908, 5.209, 10.666], [10.17, 5.179, 12.559], [0.744, 7.982, 7.538], [3.233, 3.182, 7.747], [9.786, 8.64, 7.449], [1.142, 7.582, 9.074], [7.53, 5.58, 7.77], [8.826, 3.444, 6.556], [0.48, 1.343, 7.595], [0.002, 1.269, 6.035], [3.533, 9.895, 5.185], [2.457, 5.693, 10.461], [3.462, 3.5, 6.148], [7.404, 2.807, 6.084], [4.726, 8.61, 7.149], [8.807, 0.345, 8.596], [3.287, 2.171, 5.241], [4.812, 0.439, 15.727], [3.953, 1.818, 8.296], [1.052, 1.456, 12.411], [2.821, 0.724, 5.788], [2.619, 3.643, 12.005], [9.991, 2.781, 5.628], [6.119, 1.762, 11.501], [9.069, 2.975, 8.098], [5.613, 6.29, 12.379], [6.768, 6.92, 7.348], [9.789, 1.638, 8.655], [0.836, 6.633, 6.608], [2.374, 2.317, 12.907], [7.237, 9.408, 7.103], [4.758, 10.08, 11.025], [10.457, 1.886, 10.081], [10.323, 3.649, 12.109], [3.229, 7.18, 5.534], [1.272, 0.677, 5.274], [9.139, 5.879, 11.517], [7.31, 3.287, 13.349], [6.119, 8.526, 9.379], [0.875, 1.768, 19.963], [9.454, 9.202, 12.697], [0.803, 5.33, 19.745], [9.999, 5.327, 23.766], [1.942, 5.333, 23.805], [7.51, 3.585, 21.997], [2.37, 1.572, 18.558], [0.794, 0.078, 23.386], [3.834, 10.484, 18.278], [10.036, 3.577, 21.808], [1.943, 8.827, 23.805], [8.811, 6.892, 17.957], [4.744, 5.339, 23.747], [10.034, 0.205, 19.721], [3.374, 8.832, 22.27], [10.348, 3.551, 19.684], [9.987, 6.987, 19.661], [1.184, 10.119, 18.655], [4.745, 1.838, 23.748], [6.432, 3.458, 18.095], [10.036, 7.079, 21.809], [4.785, 7.084, 21.788], [7.101, 9.191, 16.569], [6.169, 5.354, 19.761], [8.627, 5.335, 22.293], [3.58, 7.106, 18.204], [8.626, 1.835, 22.292], [0.794, 7.08, 23.387], [7.512, 7.087, 21.997], [6.035, 0.087, 23.38], [4.744, 8.836, 23.744], [5.191, 0.127, 19.741], [0.796, 3.579, 23.387], [2.256, 0.079, 21.987], [4.784, 3.582, 21.792], [4.027, 2.717, 17.806], [6.196, 1.886, 20.118], [3.585, 5.128, 19.882], [6.036, 3.586, 23.38], [1.448, 3.41, 18.196], [3.494, 8.753, 20.201], [7.184, 5.337, 23.81], [1.343, 5.117, 16.426], [2.258, 3.582, 21.99], [9.999, 8.835, 23.764], [8.025, 0.413, 16.403], [3.647, 1.833, 20.175], [1.946, 1.828, 23.805], [6.372, 0.741, 17.898], [6.036, 7.087, 23.377], [8.877, 1.915, 20.249], [5.865, 8.806, 19.152], [7.572, 5.169, 18.242], [4.967, 3.548, 19.612], [8.963, 3.591, 18.229], [3.376, 1.832, 22.273], [7.187, 1.838, 23.815], [7.508, 0.088, 21.998], [2.121, 5.576, 18.182], [7.184, 8.838, 23.811], [3.374, 5.334, 22.272], [4.982, 7.043, 19.602], [2.256, 7.082, 21.985], [8.626, 8.838, 22.291], [9.222, 8.856, 20.102], [1.078, 7.408, 18.501], [1.474, 1.289, 16.679], [4.783, 0.085, 21.791], [10.004, 1.829, 23.761], [10.034, 0.075, 21.806], [4.885, 9.37, 16.778], [0.978, 3.184, 15.987], [8.071, 3.312, 15.001], [7.609, 2.1, 18.834], [1.066, 9.99, 16.632], [6.054, 6.518, 17.5], [8.087, 10.38, 14.148], [5.338, 1.937, 16.746], [8.774, 9.776, 13.415], [2.609, 9.018, 16.64], [2.495, 8.674, 18.582], [9.664, 2.557, 15.463], [4.955, 7.527, 15.837], [8.484, 7.441, 14.933], [8.942, 0.787, 18.102], [9.307, 5.214, 13.943], [9.808, 9.556, 16.288], [7.707, 4.981, 15.844], [5.144, 6.412, 16.48], [4.564, 5.357, 16.277], [8.618, 8.079, 16.587], [8.784, 5.352, 20.092], [6.984, 2.057, 15.82]]}, "structure_after_r2SCAN": {"cell_angstrom": [10.5, 10.5, 29.0], "elements": "Si O O O O O Si O O O O O Si Si O Si O O O Si O O O Si O Si Si Si O O Si Si O Si Si Si O O O Si Si O Si O O Si O O O O O Si O Si O O O O Si O Si O Si O O O O O O O O O O O O O O O Hf Hf O O O O O Hf Hf Hf Hf O O O O O O O Hf O Hf Hf O Hf O Hf Hf O O O O O Hf O O O O O O Hf O O O Hf O O Hf Hf O Hf O O Hf O Hf Hf O Hf O O O O O O Hf Hf Ga Ga Ga O O Ga C O Ga O O O O O O O C O Ga O O", "tags": "110111110011111110000100100001110110001000001000001010101010001011100111111222121221212111212211212222212221112112122112121111122212212211122211111111111111111111111", "positions_angstrom": [[10.211, 2.001, 11.688], [1.078, 5.65, 12.724], [5.498, 1.942, 7.754], [5.456, 7.726, 11.91], [8.732, 1.384, 12.027], [3.621, 7.807, 9.977], [2.52, 6.794, 9.378], [2.098, 2.628, 14.424], [8.62, 5.064, 6.655], [3.021, 6.167, 7.961], [3.655, 1.353, 12.537], [7.837, 3.474, 10.765], [4.962, 8.486, 10.56], [7.426, 2.405, 11.936], [3.938, 5.672, 12.51], [7.76, 5.784, 14.54], [6.297, 5.468, 11.076], [2.45, 4.68, 5.752], [6.457, 4.384, 7.983], [3.416, 8.642, 6.216], [3.221, 0.674, 7.394], [8.204, 5.737, 9.222], [1.993, 8.897, 7.012], [6.089, 3.212, 6.932], [6.431, 5.879, 13.609], [8.752, 9.887, 7.277], [2.376, 6.126, 6.446], [6.188, 8.374, 7.766], [5.011, 3.895, 5.929], [3.918, 1.655, 9.886], [2.475, 5.151, 11.97], [4.592, 1.058, 11.249], [9.232, 0.253, 5.977], [7.828, 5.097, 10.652], [10.048, 5.064, 12.612], [0.744, 7.982, 7.538], [3.233, 3.182, 7.747], [9.786, 8.64, 7.449], [1.119, 7.574, 9.074], [7.53, 5.58, 7.77], [8.826, 3.444, 6.556], [0.48, 1.343, 7.595], [0.002, 1.269, 6.035], [3.533, 9.895, 5.185], [2.298, 5.612, 10.436], [3.462, 3.5, 6.148], [7.404, 2.807, 6.084], [4.726, 8.61, 7.149], [8.807, 0.345, 8.596], [3.287, 2.171, 5.241], [4.469, 0.371, 15.635], [3.953, 1.818, 8.296], [1.006, 1.333, 12.4], [2.821, 0.724, 5.788], [2.496, 3.548, 11.988], [9.991, 2.781, 5.628], [6.094, 1.612, 11.474], [9.069, 2.975, 8.098], [5.495, 6.149, 12.315], [6.768, 6.92, 7.348], [9.789, 1.638, 8.655], [0.836, 6.633, 6.608], [2.319, 2.21, 12.886], [7.237, 9.408, 7.103], [4.664, 9.975, 11.047], [10.423, 1.892, 10.097], [10.219, 3.516, 12.232], [3.229, 7.18, 5.534], [1.272, 0.677, 5.274], [9.032, 5.742, 11.549], [7.224, 3.114, 13.351], [6.087, 8.498, 9.383], [0.479, 1.457, 19.928], [8.651, 8.878, 12.46], [0.374, 5.034, 19.741], [9.591, 5.019, 23.742], [1.534, 5.025, 23.781], [7.102, 3.277, 21.973], [1.988, 1.291, 18.537], [0.386, -0.23, 23.361], [3.518, 10.075, 18.207], [9.628, 3.269, 21.784], [1.535, 8.519, 23.781], [8.416, 6.608, 17.955], [4.336, 5.031, 23.722], [9.639, -0.096, 19.686], [2.966, 8.524, 22.246], [9.953, 3.244, 19.658], [9.591, 6.696, 19.648], [0.815, 9.839, 18.593], [4.337, 1.53, 23.724], [5.995, 3.187, 18.024], [9.628, 6.771, 21.785], [4.377, 6.776, 21.764], [6.585, 8.911, 16.614], [5.751, 5.059, 19.721], [8.219, 5.027, 22.269], [3.242, 6.874, 18.185], [8.219, 1.527, 22.268], [0.386, 6.772, 23.363], [7.104, 6.779, 21.973], [5.627, -0.221, 23.356], [4.336, 8.528, 23.72], [4.87, -0.189, 19.726], [0.388, 3.271, 23.363], [1.848, -0.229, 21.963], [4.376, 3.274, 21.768], [3.627, 2.433, 17.79], [5.818, 1.632, 20.121], [3.172, 4.817, 19.886], [5.629, 3.278, 23.356], [1.069, 3.126, 18.21], [3.118, 8.478, 20.169], [6.776, 5.029, 23.786], [1.236, 4.885, 16.457], [1.851, 3.274, 21.966], [9.591, 8.527, 23.74], [7.57, 0.076, 16.422], [3.257, 1.496, 20.138], [1.538, 1.52, 23.78], [6.011, 0.526, 17.906], [5.629, 6.779, 23.353], [8.485, 1.591, 20.235], [5.708, 8.513, 19.641], [7.169, 4.901, 18.221], [4.568, 3.249, 19.596], [8.513, 3.283, 18.247], [2.968, 1.524, 22.249], [6.779, 1.53, 23.791], [7.1, -0.22, 21.974], [1.783, 5.323, 18.272], [6.776, 8.53, 23.786], [2.967, 5.026, 22.248], [4.66, 6.826, 19.612], [1.848, 6.774, 21.961], [8.218, 8.53, 22.267], [8.862, 8.562, 20.078], [0.718, 7.144, 18.547], [1.179, 1.016, 16.62], [4.375, -0.223, 21.767], [9.596, 1.521, 23.737], [9.627, -0.233, 21.782], [4.187, 9.182, 16.463], [0.875, 2.983, 15.941], [7.884, 3.091, 15.038], [7.224, 1.834, 18.811], [0.594, 9.769, 16.602], [5.714, 6.362, 17.503], [7.661, 10.157, 14.133], [5.06, 1.792, 16.742], [8.174, 9.498, 13.301], [2.145, 8.781, 16.505], [2.128, 8.406, 18.542], [9.572, 2.561, 15.403], [4.592, 7.27, 15.772], [8.126, 7.275, 14.947], [8.564, 0.506, 18.08], [9.176, 5.149, 13.983], [9.345, 9.312, 16.308], [7.475, 4.77, 15.828], [4.873, 6.179, 16.424], [4.463, 5.072, 16.158], [8.104, 7.811, 16.627], [8.367, 5.07, 20.068], [6.774, 1.839, 15.843]]}, "run_times": ["melt and quench of 2 cells with the learned potential PET-MAD, 64 runs (165 atoms): 2,053 to 5,381 s each on 4 vCPUs (AMD EPYC, Intel Xeon).", "r²SCAN relaxation, 126 runs (165 atoms): 139 to 1,157 s each on 16 vCPUs (AMD EPYC, Intel Xeon).", "HSE06 single point, 4 runs (165 atoms): 400 to 751 s each on 16 vCPUs (AMD EPYC, Intel Xeon)."]}